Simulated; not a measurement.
{"formula": "Ir2SnGe", "space_group": "P2_1/c", "property": "Mössbauer parameters", "of": {"nucleus": "193Ir"}, "method": {"name": "r²SCAN", "program": "dft", "known_error": "These runs use's own PAW data, which differ from the ground state's."}, "notes": ["Spin–orbit coupling is left out, which can move the gradients at and beside Ir and Sn. In our tests it moved some heavy elements' by next to nothing, and Bi's in Bi₂Se₃ by over half."], "caution": "The crystal's structure or ground state is in some doubt; see the notes after the results.", "values": {"sites": {"Ir1": {"isomer_shift_mm_per_s": -0.76, "quadrupole_splitting_mm_per_s": -3.01, "Vzz_1e21_V_per_m2": -18.3, "asymmetry": 0.64, "Vzz_axis": "along c"}, "Ir2": {"isomer_shift_mm_per_s": -0.71, "quadrupole_splitting_mm_per_s": -3.51, "Vzz_1e21_V_per_m2": -22.5, "asymmetry": 0.28, "Vzz_axis": "along c"}}, "mean_isomer_shift_mm_per_s": -0.74}, "structure": {"cell": {"a": 7.376, "b": 6.571, "c": 5.679, "beta": 90.1}, "sites": [["Ir", "4e", 0.0969, 0.2158, 0.006], ["Ir", "4e", 0.3362, 0.7238, 0.4927], ["Sn", "4e", 0.3801, 0.098, 0.2841], ["Ge", "4e", 0.1199, 0.5572, 0.2025]], "relaxed_in": "r²SCAN", "starting_structure": "a guess, made by putting other elements into another crystal's structure, and relaxing or resizing it with learned potentials"}, "ground_state": {"method": "r²SCAN", "program": "dft", "energy_above_hull_meV_per_atom": 0, "magnetic_order": "none"}, "notes_on_the_results": {"notes": ["The parameters are for atoms at rest. Velocities are for the γ ray of 73 keV. The splitting has the sign of eQVzz, for the ground level's tabulated quadrupole moment Q of +751 mb (Stone, IAEA, INDC(NDS)-0833, 2021). A site's number counts its element's sites in the structure's order.", "By Löwdin's projections in the DFT code, Ir1's d orbitals hold 8.14 electrons, and dxy + dx²−y² − (dxz + dyz)/2 − dz² is +0.09, with z along the axis of Vzz; Ir2's d orbitals hold 8.19 electrons, and dxy + dx²−y² − (dxz + dyz)/2 − dz² is +0.13, with z along the axis of Vzz. These counts move charge from anions to cations, so they compare only between sites with like neighbours, and to about 0.03 electron. A positive imbalance makes Vzz more positive, but uneven p orbitals, which aren't counted, often outweigh it.", "The isomer shift is against Ir metal, from the density at the nucleus by a straight line that is fitted to the measured shifts of 7 sites. So few sites make the known error itself unsure, and five of them are complex ions, which we calculated in salts of our own choice.", "The remaining notes are on the crystal's structure and ground state.", "Learned potentials relaxed some other structures of this formula and put them higher, and DFT didn't calculate them, so one may still be lower."]}, "run_times": {"this_property": ["r²SCAN single point with electric field gradients (16 atoms, 672 k-points): 56 s on 16 vCPUs (Intel Xeon).", "r²SCAN single point with electric field gradients on a coarser k-mesh as a check (16 atoms, 336 k-points): 2.6 min on 4 vCPUs (Intel Xeon).", "r²SCAN single point (16 atoms, 336 k-points): 48 s on 16 vCPUs (Intel Xeon).", "Together these used 38 vCPU-minutes."]}}